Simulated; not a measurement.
{"formula": "La4Cu4O4Se3S", "space_group": "P4mm", "property": "infrared spectrum", "method": {"name": "r²SCAN, from the harmonic vibrations at Γ and the Born charges", "program": "dft", "known_error": "In our tests of r²SCAN on 200 measured infrared and Raman lines of 41 crystals, half of the frequencies were within 1.6% and nine in ten within 7%, soft ones worst, but no intensity was compared with a measurement."}, "notes": ["By symmetry, the optical modes are 4B1 + 4B2, seen in Raman spectra alone; 9A1 + 13E, seen in both Raman and infrared spectra; and 2A2, seen in neither.", "Only a few kinds of bond are examined in naming a mode's motion, so it may also stretch others.", "The lines are at their harmonic, transverse frequencies. Stability away from Γ wasn't calculated. Intensities are areas, averaged over directions and for a mole of the formula as it's written. A relative one has the largest as 100, and is null where symmetry forbids the line. Brackets give the direction of the field that is absorbed. Only the main shares of the kinetic energy are given.", "The remaining notes are on the crystal's structure and ground state.", "r²SCAN puts Cu's and Ag's filled d levels too high, so such a compound's gap is typically 0.6 to 1.1 eV too narrow, and can close."], "structure": {"cell": {"a": 5.717, "c": 8.737}, "sites": [["La", "1a", 0, 0, 0.0003], ["La", "1b", 0.5, 0.5, 0.0017], ["La", "2c", 0.5, 0, 0.2855], ["Cu", "4d", 0.2642, 0.2642, 0.634], ["O", "4d", 0.2501, 0.2501, 0.1433], ["Se", "1a", 0, 0, 0.4802], ["Se", "2c", 0.5, 0, 0.806], ["S", "1b", 0.5, 0.5, 0.4736]], "relaxed_in": "r²SCAN", "starting_structure": "a calculated one from the Materials Project"}, "values": {"infrared_active_lines": 22, "strongest_line_cm-1": 304, "its_intensity_km_per_mol": 5388, "total_intensity_km_per_mol": 10791, "highest_polar_longitudinal_frequency_cm-1": 545, "lines": [{"frequency_cm-1": 63, "symmetry": "E (⊥ c)", "relative_intensity": 1, "raman_active": true, "kinetic_energy": "Cu 53%, La 36%"}, {"frequency_cm-1": 64, "symmetry": "E (⊥ c)", "relative_intensity": 0, "raman_active": true, "kinetic_energy": "Cu 68%, Se 27%"}, {"frequency_cm-1": 72, "symmetry": "E (⊥ c)", "relative_intensity": 0, "raman_active": true, "kinetic_energy": "Cu 85%"}, {"frequency_cm-1": 74, "symmetry": "B1", "relative_intensity": null, "raman_active": true, "kinetic_energy": "Cu 64%, Se 34%"}, {"frequency_cm-1": 78, "symmetry": "A2", "relative_intensity": null, "raman_active": false, "kinetic_energy": "Cu 100%"}, {"frequency_cm-1": 81, "symmetry": "B2", "relative_intensity": null, "raman_active": true, "kinetic_energy": "Cu 100%"}, {"frequency_cm-1": 83, "symmetry": "A1 (∥ c)", "relative_intensity": 0, "raman_active": true, "kinetic_energy": "Cu 67%, Se 21%"}, {"frequency_cm-1": 93, "symmetry": "A1 (∥ c)", "relative_intensity": 3, "raman_active": true, "kinetic_energy": "La 40%, Cu 39%"}, {"frequency_cm-1": 95, "symmetry": "B2", "relative_intensity": null, "raman_active": true, "kinetic_energy": "Cu 100%"}, {"frequency_cm-1": 114, "symmetry": "E (⊥ c)", "relative_intensity": 12, "raman_active": true, "kinetic_energy": "La 40%, Se 39%, Cu 19%"}, {"frequency_cm-1": 120, "symmetry": "E (⊥ c)", "relative_intensity": 0, "raman_active": true, "kinetic_energy": "La 97%"}, {"frequency_cm-1": 120, "symmetry": "E (⊥ c)", "relative_intensity": 8, "raman_active": true, "kinetic_energy": "La 61%, Se 29%"}, {"frequency_cm-1": 126, "symmetry": "A1 (∥ c)", "relative_intensity": 0, "raman_active": true, "kinetic_energy": "La 97%"}, {"frequency_cm-1": 128, "symmetry": "B1", "relative_intensity": null, "raman_active": true, "kinetic_energy": "La 98%"}, {"frequency_cm-1": 137, "symmetry": "A1 (∥ c)", "relative_intensity": 6, "raman_active": true, "kinetic_energy": "Se 54%, Cu 42%"}, {"frequency_cm-1": 157, "symmetry": "E (⊥ c)", "relative_intensity": 0, "raman_active": true, "kinetic_energy": "Se 76%, Cu 21%"}, {"frequency_cm-1": 165, "symmetry": "E (⊥ c)", "relative_intensity": 1, "raman_active": true, "kinetic_energy": "Se 83%"}, {"frequency_cm-1": 168, "symmetry": "A1 (∥ c)", "relative_intensity": 0, "raman_active": true, "kinetic_energy": "Se 72%"}, {"frequency_cm-1": 172, "symmetry": "B1", "relative_intensity": null, "raman_active": true, "kinetic_energy": "Se 66%, Cu 34%"}, {"frequency_cm-1": 201, "symmetry": "A1 (∥ c)", "relative_intensity": 0, "raman_active": true, "kinetic_energy": "La 83%"}, {"frequency_cm-1": 205, "symmetry": "E (⊥ c)", "relative_intensity": 0, "raman_active": true, "kinetic_energy": "La 100%"}, {"frequency_cm-1": 230, "symmetry": "E (⊥ c)", "relative_intensity": 6, "raman_active": true, "kinetic_energy": "S 82%", "motion": "stretches Cu–S"}, {"frequency_cm-1": 253, "symmetry": "A1 (∥ c)", "relative_intensity": 3, "raman_active": true, "kinetic_energy": "S 81%", "motion": "stretches Cu–S"}, {"frequency_cm-1": 279, "symmetry": "A2", "relative_intensity": null, "raman_active": false, "kinetic_energy": "O 100%", "motion": "stretches La–O"}, {"frequency_cm-1": 279, "symmetry": "B2", "relative_intensity": null, "raman_active": true, "kinetic_energy": "O 100%", "motion": "stretches La–O"}, {"frequency_cm-1": 292, "symmetry": "E (⊥ c)", "relative_intensity": 0, "raman_active": true, "kinetic_energy": "O 96%", "motion": "stretches La–O"}, {"frequency_cm-1": 303, "symmetry": "B2", "relative_intensity": null, "raman_active": true, "kinetic_energy": "O 100%", "motion": "stretches La–O"}, {"frequency_cm-1": 304, "symmetry": "E (⊥ c)", "relative_intensity": 100, "raman_active": true, "kinetic_energy": "O 91%", "motion": "stretches La–O"}, {"frequency_cm-1": 440, "symmetry": "E (⊥ c)", "relative_intensity": 0, "raman_active": true, "kinetic_energy": "O 100%", "motion": "stretches La–O"}, {"frequency_cm-1": 448, "symmetry": "A1 (∥ c)", "relative_intensity": 58, "raman_active": true, "kinetic_energy": "O 91%", "motion": "stretches La–O"}, {"frequency_cm-1": 531, "symmetry": "B1", "relative_intensity": null, "raman_active": true, "kinetic_energy": "O 99%", "motion": "stretches La–O"}, {"frequency_cm-1": 531, "symmetry": "A1 (∥ c)", "relative_intensity": 0, "raman_active": true, "kinetic_energy": "O 99%", "motion": "stretches La–O"}]}, "ground_state": {"method": "r²SCAN", "program": "dft", "energy_above_hull_meV_per_atom": 0, "magnetic_order": "none"}, "notes_on_the_results": {"notes": ["The Born charges, as means over directions and each element's atoms, are 4.68 for La, 0.82 for Cu, −3.25 for O, −2.24 for Se and −2.26 for S. A line's dipole needn't follow from the mean Born charges, since their principal values run from 0.41 to 1.04 for Cu and from −2.52 to −1.70 for Se."]}, "run_times": {"this_property": ["r²SCAN DFPT Γ-point phonons, permittivity and Born charges with their ground state (16 atoms, 75 k-points, further k-points of its own for the field's response): 89 s on 16 vCPUs (Intel Xeon)."]}}